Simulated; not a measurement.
{"formula": "CsBiCuBr5", "space_group": "C2/c", "property": "Bader charges", "method": {"name": "r²SCAN+rVV10, with Bader's analysis of the density", "program": "our DFT code", "known_error": "In our tests on over 100 crystals, our DFT code's and VASP's mean charges of an element differed by 0.01 e in the median, and by about 0.3 e at most, in perchlorates, where our DFT code's match a calculation with all the electrons."}, "notes": ["A Bader charge is not an oxidation state: in a salt it's usually smaller, and in an alloy it also counts how the atoms share the space.", "Our own script averages the atoms' charges, and gives any maximum of the density on a bond between two like atoms of a non-metal or metalloid to those atoms.", "The values leave out spin–orbit coupling.", "The remaining notes are on the crystal's structure and ground state.", "r²SCAN binds monovalent Cu in halides too weakly against divalent Cu and the metal, by 0.3 to 0.5 eV for each Cu atom in our tests against measurement. So it makes the real CuCl, CuBr and CuI unstable, and halides with less Cu too stable.", "r²SCAN+rVV10 puts Cu's and Ag's filled d levels too high, so such a compound's gap is typically 1 to 2 eV too narrow, and can close.", "With spin–orbit coupling a gap in r²SCAN+rVV10 is usually too narrow, so it needn't be nearer the real one than the gap without."], "values": {"mean_charges_e": {"Cs": 0.85, "Bi": 1.48, "Cu": 0.58, "Br": -0.58}, "mean_basin_volumes_Å3": {"Cs": 39.1, "Bi": 22.7, "Cu": 16.1, "Br": 39.6}}, "structure": {"cell": {"a": 9.313, "b": 12.527, "c": 10.387, "beta": 111.59}, "sites": [["Cs", "4e", 0, 0.3664, 0.25], ["Bi", "4a", 0, 0, 0], ["Cu", "4e", 0, 0.6934, 0.25], ["Br", "4e", 0, 0.0885, 0.25], ["Br", "8f", 0.112, 0.2091, 0.6095], ["Br", "8f", 0.1934, 0.411, 0.9388]], "relaxed_in": "r²SCAN+rVV10", "starting_structure": "a calculated one from the Alexandria database"}, "ground_state": {"method": "r²SCAN+rVV10", "program": "our DFT code", "energy_above_hull_meV_per_atom": 62, "magnetic_order": "none"}, "notes_on_the_results": {"notes": ["The basins leave out 2% of the cell, where the density is under 0.001 electrons per bohr³."]}, "run_times": {"this_property": ["Our DFT code, r²SCAN+rVV10 single point with Bader charges (16 atoms, 84 k-points): 13 s on 16 vCPUs (AMD EPYC)."]}}